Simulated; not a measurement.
{"formula": "C4H16N10O6S", "space_group": "P-1", "property": "Bader charges", "method": {"name": "r²SCAN+rVV10, with Bader's analysis of the density", "program": "our DFT code", "known_error": "In our tests on over 100 crystals, our DFT code's and VASP's mean charges of an element differed by 0.01 e in the median, and by about 0.3 e at most, in perchlorates, where our DFT code's match a calculation with all the electrons."}, "notes": ["Sites are numbered by element in the order of the structure's list, and are given only where an element's atoms differ by 0.05 e or more.", "A Bader charge is not an oxidation state: in a salt it's usually smaller, and in an alloy it also counts how the atoms share the space.", "Our own script averages the atoms' charges, and gives any maximum of the density on a bond between two like atoms of a non-metal or metalloid to those atoms.", "The remaining notes are on the crystal's structure and ground state.", "In a crystal of molecules, the gap in r²SCAN+rVV10 was typically 35 to 45% narrower than by G₀W₀ in our tests."], "values": {"mean_charges_e": {"C": 1.73, "H": 0.55, "O": -1.37, "N": -1.16, "S": 4.07}, "charges_of_unlike_sites_e": {"C1": 1.69, "C2": 1.71, "C3": 1.77, "C4": 1.77, "H1": 0.61, "H2": 0.49, "H3": 0.5, "H4": 0.56, "H5": 0.55, "H6": 0.51, "H7": 0.63, "H8": 0.51, "H9": 0.56, "H10": 0.64, "H11": 0.55, "H12": 0.52, "H13": 0.51, "H14": 0.64, "H15": 0.51, "H16": 0.51, "O1": -1.25, "O2": -1.43, "O3": -1.27, "O4": -1.42, "O5": -1.43, "O6": -1.43, "N1": -0.95, "N2": -0.95, "N3": -1.34, "N4": -1.35, "N5": -0.81, "N6": -0.81, "N7": -1.34, "N8": -1.34, "N9": -1.34, "N10": -1.34}, "mean_basin_volumes_Å3": {"C": 4.4, "H": 2.3, "O": 17.5, "N": 15.2, "S": 3.6}}, "structure": {"cell": {"a": 6.034, "b": 6.184, "c": 17.756, "alpha": 100.99, "beta": 97.61, "gamma": 96.89}, "sites": [["C", "2i", 0.0062, 0.2932, 0.0806], ["C", "2i", 0.0091, 0.2141, 0.4332], ["C", "2i", 0.1978, 0.7499, 0.4736], ["C", "2i", 0.2064, 0.2578, 0.985], ["H", "2i", 0.0196, 0.1058, 0.7904], ["H", "2i", 0.0691, 0.8862, 0.6849], ["H", "2i", 0.0897, 0.3942, 0.1984], ["H", "2i", 0.0955, 0.3423, 0.6132], ["H", "2i", 0.0947, 0.8012, 0.0991], ["H", "2i", 0.1971, 0.6963, 0.8364], ["H", "2i", 0.2039, 0.2397, 0.7579], ["H", "2i", 0.2176, 0.2021, 0.3511], ["H", "2i", 0.3442, 0.7928, 0.5931], ["H", "2i", 0.3229, 0.7655, 0.2199], ["H", "2i", 0.363, 0.3131, 0.1045], ["H", "2i", 0.3363, 0.1969, 0.8857], ["H", "2i", 0.3439, 0.6833, 0.377], ["H", "2i", 0.3765, 0.9994, 0.1966], ["H", "2i", 0.5305, 0.747, 0.4649], ["H", "2i", 0.5357, 0.2515, 0.9728], ["O", "2i", 0.179, 0.1154, 0.7843], ["O", "2i", 0.2463, 0.4476, 0.7051], ["O", "2i", 0.2659, 0.8642, 0.1872], ["O", "2i", 0.3478, 0.5527, 0.2727], ["O", "2i", 0.4849, 0.7238, 0.8081], ["O", "2i", 0.4991, 0.2583, 0.3257], ["N", "2i", 0.0133, 0.7747, 0.0426], ["N", "2i", 0.0202, 0.284, 0.5562], ["N", "2i", 0.0346, 0.6819, 0.8465], ["N", "2i", 0.0546, 0.1825, 0.3609], ["N", "2i", 0.144, 0.7499, 0.9832], ["N", "2i", 0.1558, 0.2624, 0.498], ["N", "2i", 0.2096, 0.7987, 0.5518], ["N", "2i", 0.2232, 0.3036, 0.0634], ["N", "2i", 0.3724, 0.7473, 0.4355], ["N", "2i", 0.3764, 0.2517, 0.9448], ["S", "2i", 0.4697, 0.5893, 0.728]], "relaxed_in": "r²SCAN+rVV10", "starting_structure": "a measured one from the Crystallography Open Database"}, "ground_state": {"method": "r²SCAN+rVV10", "program": "our DFT code", "energy_above_hull_meV_per_atom": 86, "magnetic_order": "none"}, "run_times": {"this_property": ["Our DFT code, r²SCAN+rVV10 single point with Bader charges (74 atoms, 72 k-points): 93 s on 16 vCPUs (Intel Xeon)."]}}